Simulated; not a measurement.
{"formula": "Ba2CaTeO6", "space_group": "Fm-3m", "property": "effective masses", "method": {"name": "r²SCAN without spin–orbit coupling or phonons, as the bare bands' conductivity masses, averaged over each edge's carriers at 300 K", "program": "The DFT code and BoltzTraP2 26.3.1", "known_error": "In our tests against HSE06 with spin–orbit coupling, r²SCAN's mean masses were 8% off for the electrons of 12 semiconductors and 13% off for the holes of nine, which were mostly too light."}, "notes": ["The distance to the next band is the least at one k-point, among the states within 0.1 eV of the edge.", "The remaining notes are on the crystal's structure and ground state.", "The gap in r²SCAN is typically 20 to 30% too narrow, by our tests."], "structure": {"cell": {"a": 8.41}, "sites": [["Ba", "8c", 0.25, 0.25, 0.25], ["Ca", "4a", 0, 0, 0], ["Te", "4b", 0.5, 0.5, 0.5], ["O", "24e", 0.2705, 0, 0]], "relaxed_in": "r²SCAN", "starting_structure": "a calculated one from the Materials Project"}, "values": {"electron_mass_mₑ": 0.5, "electron_density_of_states_mass_mₑ": 0.49, "effective_density_of_conduction_states_at_300_K_per_cm3": 8.6e+18, "conduction_bottom_at": "Γ", "distance_to_the_next_conduction_band_eV": 1.16, "hole_mass_mₑ": 2.5, "hole_density_of_states_mass_mₑ": 7.9, "effective_density_of_valence_states_at_300_K_per_cm3": 5.5e+20, "valence_top_at": "Γ", "distance_to_the_next_valence_band_eV": 0.0}, "ground_state": {"method": "r²SCAN", "program": "dft", "energy_above_hull_meV_per_atom": 0, "magnetic_order": "none"}, "notes_on_the_results": {"notes": ["Three bands meet at the valence top."]}, "run_times": {"this_property": ["r²SCAN single point with band energies, 4 runs (10 atoms, 4×4×4 k-mesh): from 3 s (bands at 2 k-points) to 9 s (bands at 117 k-points) on 4 vCPUs (AMD EPYC), summing to 25 s.", "r²SCAN single point with band energies, 2 runs (10 atoms, 4×4×4 k-mesh, bands at 320 k-points): 6 to 7 s each on 16 vCPUs.", "BoltzTraP2, band interpolation and Boltzmann transport (10 atoms, 4 bands, 223 irreducible k-points): 10 s on 4 vCPUs (AMD EPYC).", "Together these used 5.8 vCPU-minutes."]}}